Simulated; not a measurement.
{"formula": "LiBeN", "space_group": "P2_1/c", "property": "point defect", "of": {"defect": "Al on Be's site"}, "method": {"name": "DD-RSH-CAM supercell at one k-point, with the atoms held where r²SCAN left them after a search in PBEsol, and corrected for its size", "program": "VASP 6.6.1, with our DFT code for the band gap and the permittivities, and pydefect 0.10.1 for the correction", "known_error": "Seventeen donors' levels were 0.19 eV from measured ones on average, but the six deeper than 0.1 eV were 0.4 off and the worst 1.7."}, "notes": ["Charges from +1 to −1 were calculated, in a supercell of 96 atoms whose images lie 9.8 Å apart. There, at one mean-value k-point, away from Γ, VASP relaxed eleven defect structures with PBEsol, and then, with r²SCAN, the best at each charge that the defect held. A relaxation stops, often at its first step in the second functional, once it is predicted to gain under 4 meV more in the first or 8 meV in the second, and that gain is counted. One that runs out of steps may have up to 50 meV left. The size correction (after Kumagai and Oba) uses a static permittivity of 7.2 to 10.4 by axis.", "Only the nearest neighbours are listed, so longer bonds may be left out.", "The remaining notes are on the crystal's structure and ground state.", "The gap in r²SCAN is typically 20 to 30% too narrow, by our tests."], "caution": "The crystal's structure or ground state is in some doubt; see the notes after the results.", "structure": {"cell": {"a": 4.518, "b": 4.722, "c": 5.777, "beta": 125.09}, "sites": [["Li", "4e", 0.1763, 0.042, 0.4119], ["Be", "4e", 0.4189, 0.6073, 0.6071], ["N", "4e", 0.3482, 0.6958, 0.3001]], "relaxed_in": "r²SCAN", "starting_structure": "a measured one from the Crystallography Open Database"}, "values": {"host_band_gap_eV": 4.96, "stable_charges": [1, 0, -1], "transition_levels": [{"charges": "+1/0", "above_valence_band_eV": 3.56, "below_conduction_band_eV": 1.4}, {"charges": "0/-1", "above_valence_band_eV": 3.96, "below_conduction_band_eV": 1.0}]}, "ground_state": {"method": "r²SCAN", "program": "our DFT code", "energy_above_hull_meV_per_atom": 0, "magnetic_order": "none"}, "notes_on_the_results": {"notes": ["VASP then ran DD-RSH-CAM on three of the defect's structures and on the perfect cell, with the atoms held. Those are the states that were stable in r²SCAN or might become so, and the hybrid hasn't tested any other charge. The valence-band top is the perfect cell's highest level, moved by r²SCAN's step from its k-point to the true top, and the gap of 5.0 eV is DD-RSH-CAM's by our DFT code. DD-RSH-CAM's share of exact exchange falls from 100% at short range to 24% at long range, which is the inverse of the crystal's electronic permittivity, and is half way between at 0.4 Å.", "As the Fermi level rises through the gap, the defect's charge goes from +1 to 0, then −1. (+1/0) lies 3.56 eV above the valence-band top and 1.40 eV below the conduction-band bottom. (0/−1) lies 3.96 eV above the valence-band top and 1.00 eV below the conduction-band bottom.", "Counting from the valence-band top, the study from r²SCAN's energies, in HSE06's gap of 3.9 eV, has (+1/0) at 2.93 eV; (0/−1) at 3.43 eV. That puts (+1/0) 0.97 eV and (0/−1) 0.47 eV below HSE06's conduction-band bottom.", "At a charge of +1, it has 3 N at 1.75 to 1.81 Å, where Be had 3 N at 1.62 to 1.67 Å, and lies 0.3 Å off the site. At a charge of 0, with one unpaired electron and 52% of the atoms' spin on one Al and two N, it has 3 N at 1.79 to 1.87 Å, where Be had 3 N at 1.62 to 1.67 Å, and lies 0.4 Å off the site. At a charge of −1, it has 3 N at 1.81 to 1.93 Å, where Be had 3 N at 1.62 to 1.67 Å, and lies 0.5 Å off the site.", "The remaining notes are on the crystal's structure and ground state.", "Only estimates put some other structures of this formula higher, so one may still be lower. They rest partly on a stored DFT result in our DFT code's r²SCAN+rVV10, shifted by a fit to the scale of our DFT code's r²SCAN, and partly on structures that a learned potential relaxed, and DFT didn't."]}, "run_times": {"this_property": ["Our DFT code, r²SCAN DFPT permittivity and Born charges with their ground state (12 atoms, 90 k-points, further k-points of its own for the field's response): 8 s on 4 vCPUs (AMD EPYC).", "Our DFT code, RPA@r²SCAN dielectric matrix at one q-point with its ground state (12 atoms, 6 k-points, 905 empty bands, 150 eV screening cutoff): 9 s on 16 vCPUs (AMD EPYC).", "Our DFT code, DD-RSH-CAM single point (12 atoms, 48 k-points): 15 s on 16 vCPUs (AMD EPYC).", "Our DFT code, DD-RSH-CAM's screened stand-in single point with band energies (12 atoms, 48 k-points, bands at 1 k-point): 19 s on 16 vCPUs (AMD EPYC).", "Our DFT code, r²SCAN single point (12 atoms, 90 k-points): 7 s on 4 vCPUs (AMD EPYC).", "Our DFT code, HSE06 single point with band energies (12 atoms, 48 k-points, bands at 1 k-point): 16 s on 16 vCPUs (AMD EPYC).", "Our DFT code, r²SCAN single point with band energies (12 atoms, 180 k-points, bands at 4 k-points): 7 s on 4 vCPUs (AMD EPYC).", "Our DFT code, r²SCAN DFPT Γ-point phonons, permittivity and Born charges with their ground state (12 atoms, 90 k-points, further k-points of its own for the field's response): 19 s on 16 vCPUs (AMD EPYC).", "pydefect, finite-size charge corrections, 12 runs: 2 to 3 s each on 4 vCPUs (AMD EPYC), summing to 27 s.", "Its runs, timed or not, include those on the perfect crystal, and the semilocal search for the defect's structures."]}}